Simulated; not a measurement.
{"material": "amorphous SiO₂/largely crystalline HfO₂ with an oxide layer of Gd, at 3.6×10¹⁴ cations/cm²", "family": "thinner and thicker dipole layers between amorphous silica and largely crystalline hafnia", "design": {"dopant": "Gd", "codopant": null, "share": 50, "cations": 4}, "added_cations_1e14_per_cm2": {"Gd": 3.63}, "method": "Learned potentials made this structure. NEP89 quenched the two films, and PET-MAD relaxed them, and then, with every mass set to 25 u, melted the middle of the stack at 5000 K, held it at 3200 K for 4.5 ps, cooled it to 1400 K in 9 ps and then to 100 K, and relaxed it. r²SCAN in VASP at 420 eV (PAW, Γ point, dipole correction) then relaxed it for up to 12 steps, towards 0.12 eV/Å. Atoms tagged 0 stayed where the potentials put them, and those tagged 2 moved as one body. A threshold shift is the vacuum step of a blank, which is the same stack with a layer of HfO₂, less this stack's. The learned potential is poor for open 4f shells, so it melted Y in place of Gd, and only the DFT relaxation tells the two apart. There Gd is trivalent, with its 4f electrons held in the core, so their levels are left out of the gap. Our DFT code has no PAW file of Eu, Gd or Yb with 4f in the core, so VASP calculated these cells. The undoped ones are our DFT code's. The blank's layer has as many cations as this one. What HSE06 adds to the blank is taken from a blank with eight. No cell was tested for whether bonds still join the silica to the hafnia.", "check_against_measurements": "At this dose the method failed its check. With La, Al and Y, mean shifts from the blank were 0.165 V off, where predicting no shift gives 0.166, though the three came out in the measured order. From the stack with no layer, which wasn't the check's zero, they were 0.05 V off. The measured values were interpolated or scaled from other doses, and the other elements and quantities are unchecked at this one. Measured with Gd alone, in other stacks: about −0.35 V from a cap of unknown dose, though +0.11 V without the gate's silicon overlayer (Caraveo-Frescas et al., Applied Physics Letters, 2012).", "limits": "There is no silicon channel, gate metal or fixed charge, and the layer was put at the interface by hand. The potentials have no explicit long-range electrostatics. PET-MAD's energies favour large dipoles more than r²SCAN's do, so it probably exaggerates differences between layers. The slab's free faces can set its gap. The melt's height is fixed by an assumed volume for each oxide, which the added thickness mostly repeats.", "note": "This is one small glass. Its step scatters from glass to glass by 0.6 to 1.2 V, depending on the layer, so only the mean of many is a prediction. A state's shares are of its weight inside VASP's PAW spheres, and another division would give other shares.", "zero_of_the_shifts": "The blank only adds HfO₂ to HfO₂, which should shift nothing, yet its vacuum step lies 0.21 ± 0.05 V from that of the stack with no layer, for an unknown cause. So the zero of these shifts is unsure by about that much, and those from the blank were mostly more negative than the measured ones.", "threshold_shift_of_all_cells_V": {"mean": -0.266, "standard_error": 0.08, "cells": 127, "mean_from_the_stack_with_no_layer": -0.051}, "r2SCAN": {"vacuum_step_hafnia_less_silica_eV": 0.482, "slab_gap_eV": 2.876, "highest_filled_state_shares": {"Si": 0.0, "O": 0.92, "Hf": 0.08, "Gd": 0.0}, "lowest_empty_state_shares": {"Si": 0.34, "O": 0.6, "Hf": 0.0, "Gd": 0.06}, "threshold_shift_V": -2.014, "largest_force_left_eV_per_angstrom": 0.086, "dopants": {"Gd": {"effective_coordination_number": 5.38, "oxygen_bond_angstrom": 2.268, "share_of_its_oxygens_on_Si": 0.57, "share_of_its_oxygens_on_Hf": 0.71}}, "Si_O_Si_bridges": 40, "oxygens_on_one_Si": 15, "O_O_bonds": 0}, "structure_from_the_learned_potentials": {"cell_angstrom": [10.5, 10.5, 28.0], "elements": "Si O O Si O O O O O O O O O O Si O O O O Si O Si O Si O O O Si O O Si O Si Si O O O O O Si O O Si Si Si Si Si O O O O O O Si Si O O O Si Si Si Si O O O O O O Si Si O O O O Hf O O Hf Hf O O Hf O O O O O Hf Hf O O Hf Hf O O Hf O O O O O Hf O O O Hf Hf Hf O O Hf O O O Hf O O O O O O O O Hf O Hf Hf Hf Hf O O O O O O O O Hf Hf Hf Hf O O O O Gd O Gd O Gd O O O Gd", "tags": "1001111100110100100000001010110110011001000101000001100100111100111110012212212222211111122211212111212122211212122211221122112121112212122211111111111111", "positions_angstrom": [[5.425, 5.432, 10.01], [6.033, 1.217, 6.379], [3.886, 8.082, 8.695], [5.758, 3.489, 12.097], [1.728, 1.168, 12.544], [0.148, 8.736, 11.852], [6.605, 10.141, 12.73], [6.823, 6.132, 10.486], [4.447, 2.524, 8.106], [1.002, 2.716, 5.342], [4.65, 3.0, 13.204], [6.764, 2.215, 12.106], [8.086, 0.843, 8.065], [1.418, 7.746, 9.766], [3.244, 1.565, 8.635], [6.092, 9.52, 7.911], [10.307, 6.513, 14.98], [9.304, 9.105, 8.114], [6.905, 5.936, 6.108], [1.547, 9.244, 5.946], [5.449, 5.414, 8.358], [9.769, 4.477, 8.575], [0.288, 3.91, 7.475], [2.596, 6.413, 6.069], [9.048, 0.101, 10.522], [10.462, 9.365, 5.667], [9.87, 2.97, 11.925], [6.982, 0.121, 7.081], [6.516, 4.788, 12.713], [5.306, 3.901, 10.58], [2.14, 1.703, 5.957], [8.975, 5.45, 11.796], [3.923, 6.948, 12.382], [4.805, 9.402, 8.882], [7.857, 9.764, 6.013], [8.787, 3.579, 9.569], [4.778, 8.352, 12.518], [8.753, 5.523, 7.885], [1.642, 5.239, 5.471], [2.792, 0.718, 11.446], [5.622, 3.816, 6.206], [9.032, 7.354, 6.05], [8.516, 5.862, 6.321], [1.146, 6.074, 15.767], [4.952, 2.414, 6.555], [1.383, 0.62, 14.066], [9.152, 8.893, 6.479], [4.192, 6.049, 6.05], [2.104, 0.169, 5.405], [2.278, 7.878, 5.364], [9.487, 4.816, 5.46], [2.83, 1.755, 10.189], [2.472, 9.724, 10.922], [5.515, 5.344, 6.722], [2.284, 7.912, 8.446], [5.538, 9.505, 10.301], [2.138, 6.531, 7.624], [2.01, 1.713, 7.593], [8.869, 10.344, 9.034], [1.559, 8.398, 11.242], [9.609, 4.165, 10.931], [7.415, 5.919, 11.999], [3.814, 0.082, 8.473], [1.738, 9.137, 7.55], [0.178, 4.928, 9.897], [2.124, 7.345, 16.126], [4.312, 6.222, 10.953], [4.314, 0.517, 12.069], [5.324, 9.713, 11.869], [0.465, 4.179, 5.885], [3.65, 2.209, 5.608], [2.31, 5.027, 15.266], [7.314, 10.138, 22.591], [2.066, 3.127, 22.609], [7.148, 8.342, 18.165], [2.066, 10.132, 22.597], [4.51, 6.624, 22.658], [10.423, 8.571, 18.443], [5.939, 3.128, 21.117], [9.754, 3.131, 22.655], [7.314, 3.135, 22.585], [0.694, 10.133, 21.125], [9.755, 6.635, 22.649], [8.593, 9.284, 14.289], [4.629, 8.122, 16.113], [7.566, 4.558, 17.539], [6.042, 10.068, 18.959], [5.735, 1.312, 13.849], [5.633, 4.834, 18.302], [2.066, 6.635, 22.607], [4.51, 3.122, 22.653], [0.696, 3.134, 21.134], [1.787, 4.876, 18.528], [5.503, 2.221, 15.644], [10.079, 4.882, 20.839], [3.216, 9.602, 15.773], [2.102, 8.38, 20.645], [0.814, 10.315, 19.034], [2.835, 3.047, 17.625], [7.238, 7.132, 16.2], [7.351, 8.382, 20.64], [8.712, 5.85, 16.508], [10.077, 8.384, 20.833], [0.908, 6.748, 19.021], [2.105, 4.885, 20.652], [8.609, 8.383, 22.222], [3.358, 1.375, 22.23], [7.41, 0.925, 18.645], [3.598, 5.59, 17.944], [7.352, 4.89, 20.636], [2.054, 1.414, 18.582], [4.509, 10.125, 22.655], [8.349, 4.47, 15.093], [9.755, 10.133, 22.648], [8.605, 1.382, 22.219], [7.349, 1.383, 20.633], [0.402, 5.27, 17.0], [6.07, 6.707, 18.914], [10.078, 1.386, 20.835], [4.822, 1.376, 20.834], [8.358, 1.756, 17.045], [8.878, 7.286, 18.137], [4.828, 4.879, 20.842], [3.358, 8.374, 22.231], [6.001, 2.951, 18.945], [3.968, 6.289, 15.884], [8.606, 4.882, 22.222], [8.976, 0.018, 15.796], [5.94, 10.128, 21.123], [0.833, 3.095, 19.054], [4.794, 10.248, 14.713], [8.653, 9.857, 18.754], [2.102, 1.387, 20.645], [4.826, 8.376, 20.84], [10.304, 0.898, 14.302], [7.316, 6.634, 22.601], [7.683, 1.525, 14.513], [0.696, 6.633, 21.13], [5.945, 6.629, 21.128], [3.361, 4.876, 22.235], [7.284, 3.141, 16.002], [1.823, 9.571, 14.285], [4.243, 6.309, 13.825], [5.267, 4.718, 16.27], [2.357, 7.357, 12.215], [3.502, 3.117, 15.567], [10.35, 9.357, 16.63], [8.796, 1.248, 12.532], [7.483, 7.216, 12.934], [9.605, 7.686, 13.314], [3.014, 0.113, 17.426], [7.233, 9.741, 16.563], [2.372, 1.368, 15.098], [6.451, 8.554, 14.67]]}, "structure_after_r2SCAN": {"cell_angstrom": [10.5, 10.5, 28.0], "elements": "Si O O Si O O O O O O O O O O Si O O O O Si O Si O Si O O O Si O O Si O Si Si O O O O O Si O O Si Si Si Si Si O O O O O O Si Si O O O Si Si Si Si O O O O O O Si Si O O O O Hf O O Hf Hf O O Hf O O O O O Hf Hf O O Hf Hf O O Hf O O O O O Hf O O O Hf Hf Hf O O Hf O O O Hf O O O O O O O O Hf O Hf Hf Hf Hf O O O O O O O O Hf Hf Hf Hf O O O O Gd O Gd O Gd O O O Gd", "tags": "1001111100110100100000001010110110011001000101000001100100111100111110012212212222211111122211212111212122211212122211221122112121112212122211111111111111", "positions_angstrom": [[5.462, 5.421, 10.009], [6.033, 1.217, 6.379], [3.886, 8.082, 8.695], [5.822, 3.463, 12.083], [1.8, 1.153, 12.562], [0.233, 8.845, 11.859], [6.676, 10.147, 12.688], [6.886, 6.09, 10.448], [4.447, 2.524, 8.106], [1.002, 2.716, 5.342], [4.73, 2.974, 13.202], [6.843, 2.207, 12.08], [8.086, 0.843, 8.065], [1.428, 7.767, 9.774], [3.244, 1.565, 8.635], [6.092, 9.52, 7.911], [10.455, 6.518, 14.942], [9.304, 9.105, 8.114], [6.905, 5.936, 6.108], [1.547, 9.244, 5.946], [5.449, 5.414, 8.358], [9.769, 4.477, 8.575], [0.288, 3.91, 7.475], [2.596, 6.413, 6.069], [9.126, 0.117, 10.498], [10.462, 9.365, 5.667], [9.998, 2.944, 11.904], [6.982, 0.121, 7.081], [6.582, 4.771, 12.68], [5.325, 3.892, 10.58], [2.14, 1.703, 5.957], [9.034, 5.415, 11.778], [3.981, 6.964, 12.368], [4.805, 9.402, 8.882], [7.857, 9.764, 6.013], [8.823, 3.556, 9.574], [4.814, 8.378, 12.493], [8.753, 5.523, 7.885], [1.642, 5.239, 5.471], [2.851, 0.724, 11.447], [5.622, 3.816, 6.206], [9.032, 7.354, 6.05], [8.516, 5.862, 6.321], [1.298, 6.097, 15.726], [4.952, 2.414, 6.555], [1.475, 0.597, 14.087], [9.152, 8.893, 6.479], [4.192, 6.049, 6.05], [2.104, 0.169, 5.405], [2.278, 7.878, 5.364], [9.487, 4.816, 5.46], [2.827, 1.758, 10.184], [2.565, 9.725, 10.903], [5.515, 5.344, 6.722], [2.284, 7.912, 8.446], [5.57, 9.505, 10.281], [2.138, 6.531, 7.624], [2.01, 1.713, 7.593], [8.901, 10.358, 9.024], [1.622, 8.431, 11.244], [9.68, 4.136, 10.93], [7.481, 5.898, 11.966], [3.814, 0.082, 8.473], [1.738, 9.137, 7.55], [0.204, 4.927, 9.871], [2.276, 7.372, 16.089], [4.369, 6.246, 10.933], [4.383, 0.544, 12.037], [5.378, 9.732, 11.851], [0.465, 4.179, 5.885], [3.65, 2.209, 5.608], [2.467, 5.057, 15.226], [7.457, 10.117, 22.484], [2.209, 3.106, 22.501], [7.289, 8.338, 18.112], [2.209, 10.11, 22.489], [4.652, 6.603, 22.55], [10.544, 8.552, 18.379], [6.081, 3.106, 21.01], [9.896, 3.11, 22.547], [7.456, 3.113, 22.477], [0.836, 10.111, 21.017], [9.898, 6.613, 22.541], [8.687, 9.332, 14.222], [4.771, 8.1, 16.095], [7.725, 4.558, 17.487], [6.178, 10.034, 18.88], [5.844, 1.303, 13.848], [5.802, 4.821, 18.25], [2.209, 6.613, 22.5], [4.652, 3.101, 22.545], [0.838, 3.112, 21.026], [1.936, 4.853, 18.458], [5.643, 2.222, 15.621], [10.222, 4.86, 20.732], [3.336, 9.541, 15.768], [2.245, 8.358, 20.537], [0.947, 10.296, 18.932], [3.024, 3.042, 17.632], [7.432, 7.119, 16.118], [7.493, 8.36, 20.532], [8.876, 5.837, 16.478], [10.22, 8.362, 20.726], [1.043, 6.722, 18.932], [2.248, 4.863, 20.544], [8.751, 8.361, 22.114], [3.501, 1.353, 22.122], [7.498, 0.929, 18.548], [3.753, 5.569, 17.872], [7.495, 4.868, 20.528], [2.175, 1.388, 18.502], [4.652, 10.103, 22.548], [8.513, 4.458, 15.054], [9.898, 10.111, 22.54], [8.748, 1.361, 22.111], [7.492, 1.361, 20.526], [0.556, 5.258, 16.937], [6.218, 6.696, 18.821], [10.22, 1.364, 20.727], [4.965, 1.354, 20.726], [8.495, 1.753, 16.978], [9.015, 7.268, 18.083], [4.97, 4.857, 20.735], [3.501, 8.353, 22.123], [6.175, 2.908, 18.831], [4.121, 6.269, 15.869], [8.748, 4.86, 22.114], [9.072, 0.003, 15.789], [6.083, 10.107, 21.015], [0.971, 3.074, 18.952], [4.865, 10.258, 14.682], [8.777, 9.861, 18.637], [2.245, 1.366, 20.538], [4.969, 8.354, 20.732], [10.399, 0.873, 14.328], [7.458, 6.612, 22.494], [7.778, 1.513, 14.488], [0.839, 6.611, 21.023], [6.087, 6.607, 21.02], [3.504, 4.854, 22.128], [7.422, 3.16, 15.956], [1.955, 9.557, 14.265], [4.344, 6.321, 13.794], [5.464, 4.739, 16.218], [2.407, 7.356, 12.192], [3.62, 3.1, 15.54], [10.45, 9.314, 16.556], [8.905, 1.185, 12.543], [7.547, 7.222, 12.859], [9.686, 7.694, 13.288], [3.183, 0.088, 17.385], [7.327, 9.736, 16.506], [2.414, 1.37, 15.138], [6.545, 8.536, 14.617]]}, "run_times": ["melt and quench of 2 cells with the learned potential PET-MAD, 64 runs (154 atoms): 1,945 to 4,539 s each on 4 vCPUs (AMD EPYC, Intel Xeon).", "r²SCAN relaxation in VASP, 128 runs (154 atoms): 628 to 22,147 s each on 16 vCPUs (AMD EPYC, Intel Xeon).", "HSE06 single point in VASP, 4 runs (154 atoms): 990 to 1,889 s each on 16 vCPUs (AMD EPYC)."]}